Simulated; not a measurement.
{"title": "Selective deposition: binding and first reactions of Hf(NO₃)₄ [tetrakis(nitrato)hafnium] on bare C54-TiSi₂(001)", "notation": "A star marks what is bound to the surface. NO₃ is nitrato.", "series": [{"series": "Selective deposition: Hf(NO₃)₄ [tetrakis(nitrato)hafnium] on each surface", "what_changes": "the surface"}, {"series": "Selective deposition: each precursor on bare C54-TiSi₂(001)", "what_changes": "the precursor"}], "method": {"slab": "The slab was cut from the bulk crystal, with 4 atomic layers. The lowest 2 are held at the bulk's places. For this record DFT relaxed all but the 48 held atoms of the slab's 96 (Ti₃₂Si₆₄), in a periodic cell of 12.55 by 12.62 Å at 98° (1.57 nm²) that is 27.5 Å high.", "dft": "Plane-wave PAW DFT, with a cutoff of 540 eV (around which the plane waves fade out), a 3×3 mesh of k-points centred on Γ, Gaussian smearing of 0.2 eV and a dipole correction. Each gas is one molecule in a box, at the same cutoff. Structures were converged on r²SCAN+rVV10's own forces, to 0.03 eV/Å unless a doubt says otherwise, by our optimiser, in which a learned potential only chooses the next point. Each energy is then a single point with a search for lower electronic states, magnetic ones included. The values in optB88-vdW, rev-vdW-DF2 and RPBE are such single points on r²SCAN+rVV10's structures, and not those methods' own minima or saddles. RPBE has no dispersion term, so can put a state that dispersion binds, as it does a large adsorbed molecule, far too high.", "search_for_poses": "Poses of the whole molecule were proposed by the learned potential PET-MAD-S 1.6.0 and another learned potential, from 240 starts and by brief heating. DFT relaxed 10 of the lowest. The bound state is the lowest that stayed whole, of those and of the reactions' own starts, and a lower one may exist.", "search_for_reactions": "The sorts of reaction were chosen by rule, from the molecule's groups and the face's sites. Each was searched with the potential PET-MAD (PET-MAD-S 1.6, learned from r²SCAN without spin), with D3(BJ) added, from many docked starts at a few sites of each kind and from the lowest poses, by climbing from half-made bonds and by driving them. DFT followed the likeliest paths of the likeliest sorts, going by their tops and by how firmly their products are held. A product is its own path's, and a lower one may lie at another site. No barrier was searched for between the gas, the bound state and a path's own start. A lower path, or another reaction altogether, may exist.", "warnings": "The optimiser's points go through the program's interface for dynamics, which can warn of a trajectory's energy whenever the search jumps to an unrelated structure. A real change of electronic state at a given structure shows against its single point, and is then listed as a doubt.", "states": "All of these are r²SCAN+rVV10's, unless a key names another method. An atom's number is its place in the cell, and a bonded neighbour is any atom within about 1.3 times the sum of the covalent radii, which at a saddle can be a mere contact. Energies count from the surface before the step, with any arriving gas far away. An imaginary wavenumber is from DFT's curvature along a direction that the optimiser's model gave, so its size is a lower limit. Atoms' moments are Hirshfeld's. Where a molecule has no bound empty level, its LUMO is a state of its box. A d band's centre is taken from 10 eV below the Fermi level to 5 eV above. The dipole is the whole cell's, and is positive where its positive end is on top. Positions are those of the molecule and the atoms that hold it, with the vacuum along +z."}, "known_errors": ["This method's transition states missed our check against measurements: r²SCAN+rVV10 put 18 of 19, mostly of small molecules on silicon and metals, lower against the gas than experiments do, and was off by 0.38 eV on average (76% of their mean size, or 3.7 decades in a rate at 250 °C), and rev-vdW-DF2 by 0.30 eV (59%). A second check judged r²SCAN+rVV10's mean errors by pass marks that we fixed beforehand. Its measurements are mostly of small molecules, and its desorptions mostly of weakly bound ones, near 200 K. The 55 free-energy barriers to desorption from metals were 22% off, mostly too high, which passes, but is no better than guessing one value for all (rev-vdW-DF2 was 30% off, mostly too low, and misses). Without Au and Ag r²SCAN+rVV10's error is 32%, which would miss. The 31 on bare oxides and graphite were 18% off, which passes (rev-vdW-DF2 was 29% off, and misses). The 20 prefactors of desorption were 1.5 decades off, mostly too high, which only just passes, but is no better than guessing one value for all. The 16 free-energy barriers to a first reaction on metals were 26% off, mostly too low, which misses (rev-vdW-DF2 was 26% off, mostly too low, and misses). The 14 free-energy barriers to a layer's decomposition on metals were 51% off, mostly too high, which misses, and is no better than guessing one value for all (rev-vdW-DF2 was 50% off, and misses). The worst was four times too high, in a perfect layer that left its fragments no free site, and 3 more layers gave no value. The 10 chances that a precursor reacts at a collision were 4.2 decades off, too high in 8, which misses, and is no better than guessing one value for all (rev-vdW-DF2 was 4.0 decades off, too high in 8, and misses). About half of those references are our estimates from the dose that saturates a face, whereas the calculation is for its best site. The 12 chances that H₂ or CH₄ reacts at a collision with a metal were 1.6 decades off, too high in 12, which passes (rev-vdW-DF2 was 1.0 decades off, too high in 10, and passes). The 43 full layers' densities were 27% off, which misses. On metals the outcome was right for 42 of 43 molecules that react on heating, and 18 of 27 that leave whole, which misses. Another 5 of its slowest cases hadn't ended. No rate was checked for a precursor of Mo, Ru or Hf, on a native oxide, or for any precursor on a layer.", "In r²SCAN+rVV10, 39 bound states moved by 0.02 eV on average (1% of the binding), and by 0.2 eV at most. The tops of 34 fastest reactions moved by 0.11 eV (11% of the barrier): four were lower by 0.1 to 0.5 eV, and three were higher, the worst by 0.8 and 1.2 eV. Once a slower reaction's top fell by 0.5 eV, which made it the fastest. Both searches share their potentials and their rules for sites, so they can miss the same path.", "Outside the rates, energies are electronic ones, extrapolated to no smearing, with no zero-point, thermal or entropy terms and no spin–orbit coupling. They hold for this slab and coverage, and the slab's size wasn't varied for this case.", "The face is one ideal slab, without steps, defects or impurities other than any that its description names, and it carries one such molecule in each cell.", "These are calculated steps on ideal slabs, and no forecast of whether or where a film grows, even where the methods agree. A rule that we built on such steps called 22 of 50 published cases of selective deposition rightly (44%), where always saying “no selectivity” gets 25.", "The TiSi₂(001) slab isn't in its lowest form. The values here count from the slab as it was prepared, unless they say otherwise. We didn't test whether a state has taken a lower form."], "doubts": ["Some of these results are doubtful; see the notes after them."], "binding": {"value": {"quantity": "adsorption energy, which is negative where it binds. With its sign turned it's the barrier to desorption, if none lies in the way of adsorption", "eV": {"r²SCAN+rVV10": -3.87, "optB88-vdW": -3.95, "rev-vdW-DF2": -3.59, "RPBE": -1.36}, "agreement": "The slab's 3 methods with dispersion agree on the sign, and span 0.36 eV, or 9% of r²SCAN+rVV10's value. RPBE, without dispersion, has the same sign as r²SCAN+rVV10."}, "relaxed_poses_above_the_lowest_in_r²SCAN+rVV10_eV": "0.00 (it reacted), 0.40 (it reacted), 1.22 (it reacted), 3.51 (it reacted), 4.20 (it reacted), 5.42 (it reacted), 5.56 (it reacted), 6.20 (it reacted), 6.35 (it reacted), 9.06. These are the relaxations' own energies, before any search for a lower magnetic state.", "held_by": "4 bonds between its O and the face's Ti and 1 bond between its N and the face's Ti", "shortest_distances_Å": {"its O to the face's Ti": 1.97, "its N to the face's Ti": 2.06}, "its_most_stretched_bond": "N–O, by 13%", "states": {"the surface alone": {"bonded_neighbours_Å": {"Ti73": "8 Si at 2.51 to 2.86"}, "bader_charges_e": {"Ti73": 1.23}, "work_function_eV": 3.84, "d_band_centres_from_the_fermi_level_eV": {"Ti73": 0.67}, "dipole_e_Å": 0.05}, "the free molecule": {"bonded_neighbours_Å": {"Hf97": "8 O at 2.18 to 2.18, N103 2.62, N111 2.62, N99 2.62, N107 2.62", "N111": "O112 1.18, O113 1.29, O110 1.30, Hf97 2.62", "O112": "N111 1.18"}, "bader_charges_e": {"Hf97": 2.7, "N111": 0.92, "O112": -0.37}, "homo_lumo_gap_eV": {"r²SCAN+rVV10": 4.41}}, "the bound molecule": {"bonded_neighbours_Å": {"Ti73": "O112 1.97, N111 2.06, Si89 2.61, Si66 2.67, Si90 2.68, Si81 2.80, Si57 2.81, Si93 2.84, Si86 2.85", "Hf97": "8 O at 2.03 to 2.32, N111 2.55, N99 2.63, N103 2.68, N107 2.73", "N111": "O112 1.34, O110 1.39, O113 1.43, Ti73 2.06, Hf97 2.55", "O112": "N111 1.34, Ti73 1.97"}, "bader_charges_e": {"Ti73": 1.5, "Hf97": 2.67, "N111": 0.34, "O112": -0.66, "sum over the atoms from the gas": -1.73}, "moments_muB": {"cell": 1.38, "Ti73": 0.02, "Hf97": 0.01, "N111": 0.0, "O112": 0.0}, "work_function_eV": 4.83, "dipole_e_Å": -0.82}}, "vibrations": {"method": "r²SCAN+rVV10, harmonic, with imaginary wavenumbers written as negative", "moving_atoms": "HfN4O12", "zero_point_energy_less_the_reactants_eV": -0.07, "wavenumbers_per_cm": [1681, 1617, 1485, 1310, 1227, 1217, 1025, 1014, 961, 933, 920, 833, 796, 790, 770, 743, 734, 706, 700, 693, 681, 665, 563, 553, 402, 376, 364, 328, 294, 292, 279, 255, 248, 230, 214, 211, 194, 192, 175, 158, 146, 119, 114, 103, 94, 75, 65, 56, 48, 37, 33]}, "positions_Å": "Ti73 0.61 2.24 12.65; Ti75 -3.20 5.53 12.62; Ti78 -4.12 0.66 12.56; Hf97 -2.19 3.19 15.95; O98 -1.88 2.95 18.06; N99 -1.66 4.22 18.31; O100 -1.43 4.63 19.40; O101 -1.73 4.94 17.26; O102 -3.37 2.04 14.34; N103 -3.64 1.08 15.18; O104 -4.19 0.07 14.69; O105 -3.34 1.26 16.38; O106 -4.25 3.99 16.40; N107 -4.24 4.95 15.56; O108 -5.13 5.73 15.41; O109 -3.16 4.95 14.80; O110 -0.89 1.70 15.36; N111 -0.15 2.55 14.55; O112 1.16 2.29 14.55; O113 -0.47 3.83 15.07"}, "notes_on_the_binding": ["In optB88-vdW the atoms' moments differ much from r²SCAN+rVV10's in the bound molecule.", "In rev-vdW-DF2 the atoms' moments differ much from r²SCAN+rVV10's in the bound molecule.", "In RPBE the atoms' moments differ much from r²SCAN+rVV10's in the bound molecule."], "reactions": [{"sort": "scission of its N–O bond", "equation": "Hf(NO₃)₄ → HfN₃O₁₀* + NO₂*, in which further bonds part too", "reacting_bonds": {"where_the_path's_search_began": "with the molecule's N brought to a Si atom bonded to two Si and four Ti, and its O to a Si atom bonded to two Si and four Ti", "bonds_to_break": ["N99–O98"], "pairs_that_the_search_drew_together": ["N99–Si86", "O98–Si89"]}, "outcome": "No barrier was found along this path. DFT followed it downhill to the reacted state. It starts 0.74 eV below the reactants apart, with the gas's nearest atom 3.1 Å from one of the surface's. The product has a lower form, which a learned potential found and DFT relaxed, and the way to it wasn't calculated. The reaction energy is that form's.", "doubts": ["Some of these results are doubtful; see the notes after them."], "values": [{"quantity": "reaction energy with all the products on the surface, from the reactants apart", "eV": {"r²SCAN+rVV10": -10.12, "optB88-vdW": -10.09, "rev-vdW-DF2": -9.49, "RPBE": -7.04}, "agreement": "The slab's 3 methods with dispersion agree on the sign, and span 0.63 eV, or 6% of r²SCAN+rVV10's value. RPBE, without dispersion, has the same sign as r²SCAN+rVV10."}], "states": [{"state": "the path's start", "is": "no minimum, but the point from which DFT's free relaxation began, as the potential's search placed it", "energy_eV": -0.74, "lengths_Å": {"N99–O98": 1.3, "N99–Si86": 4.26, "O98–Si89": 3.49}}, {"state": "the path's end", "is": "a minimum", "energy_eV": -9.11, "lengths_Å": {"N99–O98": 3.28, "N99–Si86": 4.07, "O98–Si89": 1.66}, "bonded_neighbours_Å": {"Si86": "Si64 2.39, Si90 2.54, Si96 2.73, Ti54 2.54, Ti80 2.55, Ti78 2.81, Ti73 2.83", "Si89": "O98 1.66, Si65 2.35, Si83 2.52, Ti54 2.50, Ti73 2.65, Ti75 2.67", "O98": "Si89 1.66, Hf97 2.09, Ti75 2.22", "N99": "O101 1.25, O100 1.28"}, "bader_charges_e": {"Si86": -0.54, "Si89": 0.45, "O98": -1.52, "N99": 0.59, "sum over the atoms from the gas": -3.15}, "moments_muB": {"cell": 0.36, "Si86": 0.0, "Si89": 0.0, "O98": 0.0, "N99": 0.0}, "work_function_eV": 5.13, "dipole_e_Å": -1.09, "other_bonds_since_the_reactants": "Ti50–Si85, Si70–Si85, Ti73–O110, Ti75–O98, Ti75–O105, Ti78–O100 and Ti79–O104 formed, and Si70–Si94, Ti75–Si85, Ti77–Si94, Si83–Si95, Si85–Si89, Hf97–N99, Hf97–N103 and N103–O105 parted"}, {"state": "the settled product", "bonded_neighbours_Å": {"Si86": "Si64 2.43, Si90 2.53, Si96 2.79, Ti54 2.56, Ti80 2.57, Ti73 2.80, Ti78 2.84", "Si89": "O98 1.69, Si65 2.42, Si83 2.51, Ti54 2.58, Ti73 2.68, Ti75 2.79", "O98": "Si89 1.69, Hf97 2.09, Ti78 2.15", "N99": "O100 1.24, O101 1.30"}, "bader_charges_e": {"Si86": -0.59, "Si89": 0.34, "O98": -1.54, "N99": 0.57}, "moments_muB": {"cell": 1.04, "Si86": 0.0, "Si89": 0.0, "O98": 0.0, "N99": 0.0}, "work_function_eV": 4.96, "dipole_e_Å": -0.94}], "positions_Å": {"the settled product": "Ti54 10.81 1.54 10.32; Si64 11.62 -1.04 10.26; Si65 9.81 4.19 10.35; Ti73 13.03 2.35 12.33; Ti75 9.40 5.62 12.54; Ti77 4.93 3.98 12.53; Ti78 8.58 0.68 12.67; Ti79 13.95 7.03 12.51; Ti80 12.12 -2.33 12.40; Si83 12.18 4.83 12.58; Si86 11.34 0.12 12.38; Si89 10.44 3.03 12.39; Si90 13.86 -0.09 12.36; Si96 9.45 -1.93 12.42; Hf97 8.53 3.55 15.17; O98 9.31 2.51 13.53; N99 8.43 0.49 15.77; O100 8.75 0.05 14.65; O101 7.84 1.64 15.75; O102 11.95 5.14 14.31; N103 12.67 6.00 15.06; O104 13.45 6.73 14.33; O105 8.90 5.21 14.27; O106 6.23 3.79 14.32; N107 5.83 4.29 15.47; O108 4.71 4.68 15.63; O109 6.76 4.32 16.34; O110 10.51 2.96 15.85; N111 10.45 3.62 16.96; O112 11.33 3.68 17.75; O113 9.30 4.20 17.10"}, "notes_on_the_results": {"doubts": ["By the path's end, Ti75–O105 formed, and Si70–Si94, Si83–Si95, Si85–Si89 and N103–O105 parted too. The energies include that.", "The single point of the path's end has a force of 0.13 eV/Å, where the run that made its structure had 0.02. That run had no spin, and the single point has moments."]}}], "other_sorts_that_were_searched": [{"sort": "scission of its Hf–NO₃ bond", "equation": "Hf(NO₃)₄ → Hf(NO₃)₃* + NO₃*", "outcome": "The potential ranked it behind those above, so DFT didn't follow it."}], "rates": {"about": "Rates are by transition-state theory, from each named method's energies on r²SCAN+rVV10's structures, with a value for each temperature. The spread is the range of the methods' logarithms. rev-vdW-DF2 and optB88-vdW are close kin, so their agreement shows little. Gases are ideal, with their translation, rigid rotation, symmetry number and spin. Calculated vibrations are r²SCAN+rVV10's harmonic ones, of the whole molecule and of the surface's light atoms that it engages. A small imaginary one counts as real, and any under 50 cm⁻¹ is raised to that. Every site is taken to cover 0.2 nm², to match the calculated one, to ignore its neighbours and to trap each molecule that strikes it while it's empty. Desorption follows from that by detailed balance. “At once” marks a constant over kT/h, about 10¹³ s⁻¹, where this theory fails and no spread is given. A reaction's rate is how fast an unreacted site is converted for good, if that were its only reaction. A product can fall back until its by-product leaves, or until a further step uses it up, which is assumed to take a second. Only the time that a site spends unreacted is counted, so a rate can exceed that step's. A reaction with no barrier, whose product lies below the bound molecule, is taken straight from the gas, with no wait as that molecule, so its rate is an upper limit. The rate includes the wait for a molecule, so it can't exceed the collisions, and methods that all reach that limit may still differ on the barrier. Tunnelling, other conformers and a weakly bound molecule's free gliding are left out, so the spread isn't the whole error. These are single steps on an ideal face, and not rates of growth.", "celsius": [150, 250, 350, 450], "gas_pressure_Pa": 10, "log10_collisions_with_a_site_per_second": [4.1, 4.0, 4.0, 4.0], "the_whole_molecule": {"vibrations": "calculated", "entropy_of_adsorption_J_per_mol_K_at_250_C_and_1_bar": -225, "desorption": {"log10_prefactor_per_second_at_250_C": 19.6, "arrhenius_activation_energy_eV_at_250_C": {"r²SCAN+rVV10": 3.85, "rev-vdW-DF2": 3.57, "optB88-vdW": 3.93}, "log10_rate_constant_per_second": {"r²SCAN+rVV10": [-26.2, -17.4, -11.5, -7.3], "rev-vdW-DF2": [-23.0, -14.8, -9.3, -5.4], "optB88-vdW": [-27.2, -18.2, -12.2, -7.8], "spread": [4.2, 3.4, 2.9, 2.4]}}, "log10_share_of_sites_taken_if_it_did_not_react": {"r²SCAN+rVV10": [0.0, 0.0, 0.0, 0.0], "rev-vdW-DF2": [0.0, 0.0, 0.0, 0.0], "optB88-vdW": [0.0, 0.0, 0.0, 0.0], "spread": [0.0, 0.0, 0.0, 0.0]}}, "reactions": [{"equation": "Hf(NO₃)₄ → HfN₃O₁₀* + NO₂*, in which further bonds part too", "note": "No barrier was found on the path to its product, so its rate is an upper limit.", "vibrations": "calculated", "log10_chance_that_a_colliding_molecule_reacts_before_it_leaves": {"r²SCAN+rVV10": [0.0, 0.0, 0.0, 0.0], "rev-vdW-DF2": [0.0, 0.0, 0.0, 0.0], "optB88-vdW": [0.0, 0.0, 0.0, 0.0], "spread": [0.0, 0.0, 0.0, 0.0]}, "log10_rate_per_site_per_second": {"r²SCAN+rVV10": [4.1, 4.0, 4.0, 4.0], "rev-vdW-DF2": [4.1, 4.0, 4.0, 4.0], "optB88-vdW": [4.1, 4.0, 4.0, 4.0], "spread": [0.0, 0.0, 0.0, 0.0]}}]}, "notes_on_the_results": {"doubts": ["This four-layer slab takes a slight (2×1) distortion, which is calculated and not a measured one.", "The face has rearranged under the bound molecule, in that 4 of its Si–Si and 2 of its Ti–Si bonds parted. The binding includes that, and no barrier to it was searched for.", "The search for poses also met a reacted state (Hf(NO₃)₄ → HfN₄O₁₁* + O*) at about -12.9 eV in r²SCAN+rVV10, below the bound molecule and every product on the surface that is given. No path to it is given, so the molecule may be held more firmly than these values and rates suggest.", "The single point of the bound molecule has a force of 0.20 eV/Å, where the run that made its structure had 0.01. That run had no spin, and the single point has moments."]}, "run_times": ["placing of the adsorbate's starts, by geometry alone: 5 s on 4 vCPUs (Intel Xeon).", "relaxations with a learned potential, and not DFT (113 atoms): 65 s on one shared H100.", "search for poses with the learned potential PET-MAD-S 1.6.0 and D3 (113 atoms): 1,084 s on 16 vCPUs (AMD EPYC).", "r²SCAN+rVV10 relaxation, with the learned potential PET-MAD choosing the steps, 11 runs (96 to 113 atoms): 240 to 3,424 s each on 16 vCPUs (AMD EPYC, Intel Xeon).", "r²SCAN+rVV10 single point, with a search for lower electronic states, 3 runs (96 to 113 atoms): 1,262 to 2,294 s each on 16 vCPUs (AMD EPYC, Intel Xeon).", "r²SCAN+rVV10 relaxation of a molecule in the DFT code, with the learned potential PET-MAD choosing the steps (17 atoms): 43 s on 16 vCPUs (AMD EPYC).", "r²SCAN+rVV10 single point of a molecule in the DFT code, with a search for lower electronic states (17 atoms): 58 s on 16 vCPUs (AMD EPYC).", "a run of the DFT code that needed more memory (113 atoms): 534 s on 16 vCPUs (AMD EPYC).", "r²SCAN+rVV10 single point, with a search for lower electronic states, 2 runs (113 atoms): 641 to 5,123 s each on 32 vCPUs (AMD EPYC, Intel Xeon).", "search for the step's paths with the learned potential PET-MAD and D3(BJ), 2 runs (113 atoms): 2,483 to 3,607 s each on 32 vCPUs (AMD EPYC).", "r²SCAN+rVV10 search for saddles and their ends in the DFT code, with the learned potential PET-MAD choosing the steps (113 atoms): 1,217 s on 32 vCPUs (AMD EPYC).", "anneals by molecular dynamics, and relaxations with a learned potential, and not DFT (113 atoms): 50 s on one shared H100.", "r²SCAN+rVV10 relaxation, with the learned potential PET-MAD choosing the steps (113 atoms): 947 s on 32 vCPUs (AMD EPYC).", "rev-vdW-DF2 single point, with a search for lower electronic states, 3 runs (113 atoms): 299 to 765 s each on 32 vCPUs (AMD EPYC, Intel Xeon).", "optB88-vdW single point, with a search for lower electronic states, 3 runs (113 atoms): 260 to 530 s each on 32 vCPUs (AMD EPYC, Intel Xeon).", "RPBE single point, with a search for lower electronic states, 3 runs (113 atoms): 231 to 279 s each on 32 vCPUs (AMD EPYC).", "rev-vdW-DF2 single point of a molecule in the DFT code, with a search for lower electronic states (17 atoms): 25 s on 16 vCPUs (AMD EPYC).", "optB88-vdW single point of a molecule in the DFT code, with a search for lower electronic states (17 atoms): 22 s on 16 vCPUs (AMD EPYC).", "RPBE single point of a molecule in the DFT code, with a search for lower electronic states (17 atoms): 14 s on 16 vCPUs (AMD EPYC).", "rev-vdW-DF2 single point, with a search for lower electronic states (96 atoms): 529 s on 16 vCPUs (AMD EPYC).", "optB88-vdW single point, with a search for lower electronic states (96 atoms): 662 s on 16 vCPUs (AMD EPYC).", "RPBE single point, with a search for lower electronic states (96 atoms): 598 s on 16 vCPUs (AMD EPYC).", "r²SCAN+rVV10 force constants by finite differences in the DFT code, 6 runs (17 to 113 atoms): 792 to 2,309 s each on 16 vCPUs (AMD EPYC, Intel Xeon).", "r²SCAN+rVV10 force constants by finite differences in the DFT code, 4 runs (113 atoms): 2,069 to 5,663 s each on 32 vCPUs (AMD EPYC, Intel Xeon)."]}